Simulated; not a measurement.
{"formula": "GaAlN2", "space_group": "P-4m2", "property": "point defect", "of": {"defect": "interstitial N"}, "method": {"name": "HSE06 supercell at one k-point, with the atoms held where r²SCAN left them after a search in PBEsol, and corrected for its size", "program": "VASP 6.6.1, with our DFT code for the band gap and the permittivities, and pydefect 0.10.1 for the correction"}, "notes": ["Charges from +3 to −3 were calculated, in a supercell of 72 atoms whose images lie 9.9 Å apart. There, at one mean-value k-point, away from Γ, VASP relaxed 25 defect structures with PBEsol, and then, with r²SCAN, the best at each charge that the defect held. A relaxation stops, often at its first step in the second functional, once it is predicted to gain under 4 meV more in the first or 8 meV in the second, and that gain is counted. One that runs out of steps may have up to 50 meV left. The size correction (after Kumagai and Oba) uses a static permittivity of 8.8 to 8.9 by axis.", "Each charge's spin was chosen at a k-point that splits degenerate levels, and in PBEsol unless another came close there, so a higher one may be the true one. Only its likeliest places were calculated, so a lower one may have been missed. Only the nearest neighbours are listed, so longer bonds may be left out.", "The remaining notes are on the crystal's structure and ground state.", "The gap in r²SCAN is typically 20 to 30% too narrow, by our tests."], "caution": "Some of these results are doubtful; see the notes after them.", "values": {"host_band_gap_eV": 4.17, "stable_charges": [2, 1, 0, -1], "transition_levels": [{"charges": "+2/+1", "above_valence_band_eV": 0.42, "below_conduction_band_eV": 3.74}, {"charges": "+1/0", "above_valence_band_eV": 2.0, "below_conduction_band_eV": 2.17}, {"charges": "0/-1", "above_valence_band_eV": 3.11, "below_conduction_band_eV": 1.06}]}, "structure": {"cell": {"a": 3.139, "c": 4.423}, "sites": [["Ga", "1a", 0, 0, 0], ["Al", "1c", 0.5, 0.5, 0.5], ["N", "2g", 0, 0.5, 0.2609]], "relaxed_in": "r²SCAN", "starting_structure": "a calculated one from the Open Quantum Materials Database"}, "ground_state": {"method": "r²SCAN", "program": "our DFT code", "energy_above_hull_meV_per_atom": 16, "magnetic_order": "none"}, "notes_on_the_results": {"notes": ["VASP then ran HSE06 on five of the defect's structures and on the perfect cell, with the atoms held. Those are the states that were stable in r²SCAN or might become so, and the hybrid hasn't tested any other charge. The valence-band top is the perfect cell's highest level, moved by r²SCAN's step from its k-point to the true top, and the gap of 4.2 eV is HSE06's by our DFT code.", "As the Fermi level rises through the gap, the defect's charge goes from +2 to +1, then 0, then −1. (+2/+1) lies 0.42 eV above the valence-band top and 3.74 eV below the conduction-band bottom. (+1/0) lies 2.00 eV above the valence-band top and 2.17 eV below the conduction-band bottom. (0/−1) lies 3.11 eV above the valence-band top and 1.06 eV below the conduction-band bottom.", "Counting from the valence-band top, the study from r²SCAN's energies, in the same gap, has (+2/+1) at 0.56 eV; (+1/0) at 2.06 eV; (0/−1) at 3.15 eV.", "At a charge of −1, it has 1 N at 1.52 Å and 1 Al at 1.75 Å, and one N atom has moved 0.8 Å away from it. At a charge of 0, with one unpaired electron and 62% of the atoms' spin on one N, it has 1 N at 1.39 Å. At a charge of +1, with two unpaired electrons and 78% of the atoms' spin on two N, it has 1 N at 1.28 Å. At a charge of +2, with one unpaired electron and 79% of the atoms' spin on two N, it has 1 N at 1.21 Å.", "At a charge of +3, HSE06 leaves a force of 2.2 eV/Å, net of any in the perfect cell, on an atom of a localised state that misses being stable by 0.24 eV, so that state might gain up to some tenths of an eV by relaxing.", "HSE06 often makes so wide a gap too narrow, by a few tenths of an eV or, in the widest, by over 2 eV, so levels may lie further from one edge or both than is given, and one just inside the true gap may be missed.", "The remaining notes are on the crystal's structure and ground state.", "Another structure of this formula, one from the Materials Project in space group P3m1, lies 8 meV per atom below the crystal."], "on_the_method": {"known_error": "This sort of defect wasn't checked systematically, but donors' levels deeper than 0.1 eV were 0.3 eV from measured ones on average, and anion vacancies' 0.5 eV."}}, "run_times": {"this_property": ["Our DFT code, r²SCAN single point (4 atoms, 192 k-points): 4 s on 4 vCPUs (Intel Xeon).", "Our DFT code, HSE06 single point with band energies (4 atoms, 108 k-points, bands at 1 k-point): 6 s on 16 vCPUs (Intel Xeon).", "Our DFT code, r²SCAN single point with band energies (4 atoms, 567 k-points, bands at 4 k-points): 5 s on 4 vCPUs (Intel Xeon).", "Our DFT code, r²SCAN DFPT Γ-point phonons, permittivity and Born charges with their ground state (4 atoms, 192 k-points, further k-points of its own for the field's response): 11 s on 4 vCPUs (AMD EPYC).", "pydefect, finite-size charge corrections, 33 runs: 2 to 3 s each on 4 vCPUs (AMD EPYC), summing to 70 s.", "Its runs, timed or not, include those on the perfect crystal, and the semilocal search for the defect's structures."]}}